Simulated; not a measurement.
{"formula": "Li3Ga(BO3)2", "space_group": "P-1", "property": "elastic stiffness", "method": {"name": "r²SCAN, from the stresses under strains of about 1% with the atoms relaxed, at 0 K", "program": "dft", "known_error": "In our tests of r²SCAN on semiconductors and insulators without moments, the bulk modulus was typically 6% from the measured one (167 crystals), and the shear modulus 4%, mostly too high (57)."}, "notes": ["The constants are the independent ones, in Voigt's notation, with x along a and y in the plane of a and b.", "The first three moduli are a polycrystal's, as Hill's means of Reuss's and Voigt's bounds, and they give the sound speeds and the Debye temperature. The hydrostatic bulk modulus is a single crystal's, in the limit of zero pressure. The minimum conductivity is Cahill's estimate of what vibrations alone would carry in the same solid fully disordered, at high temperature, and isn't the crystal's.", "An elastically stable crystal can still have unstable vibrations.", "The remaining notes are on the crystal's structure and ground state.", "The gap in r²SCAN is typically 20 to 30% too narrow, by our tests."], "caution": "Some of these results are doubtful; see the notes after them.", "values": {"bulk_modulus_GPa": 73.0, "shear_modulus_GPa": 40.6, "young_modulus_GPa": 103, "poisson_ratio": 0.27, "elastically_stable": true, "elastic_constants_GPa": {"C11": 197, "C12": 53.1, "C13": 66.0, "C22": 84.9, "C23": 63.9, "C33": 150, "C44": 45.3, "C55": 57.5, "C66": 47.4, "C14": -7.7, "C15": 6.2, "C16": 5.9, "C24": -28.9, "C25": -8.5, "C26": 12.7, "C34": -38.6, "C35": 0.6, "C36": 0.6, "C45": 6.3, "C46": -1.0, "C56": -15.2}, "density_g_per_cm3": 2.97, "hydrostatic_bulk_modulus_GPa": 57.3, "bulk_modulus_bounds_GPa": [57.3, 88.7], "shear_modulus_bounds_GPa": [34.5, 46.7], "universal_anisotropy_index": 2.3, "bulk_over_shear_modulus": 1.8, "young_moduli_along_x_y_z_GPa": [149, 45.6, 86.9], "linear_compressibilities_along_x_y_z_per_TPa": [0.94, 12.7, 3.8], "longitudinal_sound_speed_km_per_s": 6.54, "transverse_sound_speed_km_per_s": 3.69, "mean_sound_speed_km_per_s": 4.11, "debye_temperature_K": 574, "minimum_lattice_thermal_conductivity_W_per_m_K": 1.7}, "structure": {"cell": {"a": 4.924, "b": 6.202, "c": 7.895, "alpha": 74.67, "beta": 90.84, "gamma": 90.46}, "sites": [["Li", "2i", 0.1761, 0.5335, 0.26], ["Li", "2i", 0.1659, 0.2425, 0.6085], ["Li", "2i", 0.3223, 0.4021, 0.9259], ["Ga", "2i", 0.3541, 0.0512, 0.2688], ["B", "2i", 0.1613, 0.8248, 0.9105], ["B", "2i", 0.3408, 0.6742, 0.5703], ["O", "2i", 0.1217, 0.1737, 0.0902], ["O", "2i", 0.2063, 0.5111, 0.6832], ["O", "2i", 0.2236, 0.7833, 0.4078], ["O", "2i", 0.2995, 0.6684, 0.0305], ["O", "2i", 0.2895, 0.9857, 0.778], ["O", "2i", 0.3894, 0.2661, 0.3985]], "relaxed_in": "r²SCAN", "starting_structure": "a calculated one from the Materials Project"}, "ground_state": {"method": "r²SCAN", "program": "dft", "energy_above_hull_meV_per_atom": 14, "magnetic_order": "none"}, "notes_on_the_results": {"notes": ["The crystal is so anisotropic that its polycrystal's moduli are only a rough guide.", "The remaining notes are on the crystal's structure and ground state.", "The crystal's relaxation moved far from the starting structure."]}, "run_times": {"this_property": ["r²SCAN relaxation in a fixed cell for the elastic constants, 12 runs (24 atoms, 90 k-points): from 29 s (5 steps) to 1.8 min (6 steps) on 4 vCPUs, summing to 9.9 min.", "r²SCAN relaxation in a fixed cell for the elastic constants (24 atoms, 90 k-points, 6 steps): 13 s on 16 vCPUs (AMD EPYC).", "Together these used 43 vCPU-minutes."]}}